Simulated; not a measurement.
{"material": "amorphous Ge₃₈Se₆₂", "family": "infrared chalcogenide glasses", "design": {"base": "Se", "second": "Ge", "second_percent": 38, "third": null, "third_percent": 0, "fourth": null, "fourth_percent": 0}, "nominal_atomic_percent": {"Ge": 38.0, "Se": 62.0}, "method": "One cell of this glass, which learned potentials quenched from the melt and DFT then relaxed. One cell's values scatter about the glass's. The melts were cooled under a load, which was chosen to bring six trial glasses near their measured densities. So fast a quench leaves more disorder than a real glass has, and the composition may really crystallise or unmix. VASP then calculated the cells in r²SCAN+rVV10 at one k-point, without spin. A cell counts as relaxed if no force is over 0.15 eV/Å. A learned potential proposes how the ions follow a strain or a field, and directions in which it slides are pinned. That can leave one cell's modulus a fifth too high. The moduli are Voigt's averages, an upper bound. Neighbours are counted within 0.4 Å of the sum of their covalent radii but not across four-membered rings, and their means are over the atoms. The mean bond length averages each kind of bond's median. The formation energy is from the elements' crystals and molecules, whose runs had their own cutoff and k-meshes, with no correction. The electrons' responses are plain r²SCAN's. The spectrum is of independent electrons on a finer mesh, with the empty bands raised by HSE06's shift. Tauc's line is fitted where α is 100,000 to 400,000 per cm. The index is at 1550 nm, from that spectrum alone. The index leaves out the defects' absorption, below the Tauc gap or under 0.25 eV in r²SCAN. A nearly gapless cell's index can be a fifth from the others'.", "check_against_measurements": {"summary": "Against measurements on chalcogenide films and glasses, this method's mean error, and its root-mean-square error in a change, were: density 3% low and 4% (32 cases, and 1 with no value); Young's modulus 14% low and 20% (32 cases); index 7% high and 11% (18 cases); dielectric constant κ 4% high and 24% (8 cases, and 2 with no value); Tauc gap 22% low and 29% (27 cases). Over amorphous materials of all sorts, they were 1% high and 2% for 50 bond lengths, and 1% high and 13% for 53 coordination numbers. Between like materials the Tauc gap did no better than predicting no change. There were too few cases to judge dielectric constant κ. No formation energy or thermal conductivity was compared.", "properties": {"density": {"bar": "met", "least_change_taken_as_resolved": "10%"}, "Young's modulus": {"bar": "missed, with an error in a change of 20%, against a bar of 13% and 44% for predicting no change", "least_change_taken_as_resolved": "22%"}, "refractive index": {"bar": "missed, with an error in a change of 11%, against a bar of 3.5% and 22% for predicting no change", "least_change_taken_as_resolved": "13%"}, "mean bond length": {"bar": "missed, with an error in a change of 2.7% among films, against a bar of 2% and 22% for predicting no change", "least_change_taken_as_resolved": "4%"}, "mean coordination number": {"bar": "missed, with an error in a change of 13% (15% among films), against a bar of 10% and 69% for predicting no change", "least_change_taken_as_resolved": "17%"}}, "failed": {"Tauc gap, between like materials": "an error in a change of 29%, against a bar of 9% and 24% for predicting no change"}}, "atoms_in_the_cell": {"Ge": 38, "Se": 62}, "density_g_per_cm3": 4.52, "youngs_modulus_gpa": 25.734, "mean_coordination": 2.72, "mean_bond_length_angstrom": 2.402, "formation_energy_ev_per_atom": -0.183, "bulk_modulus_gpa": 18.295, "shear_modulus_gpa": 10.167, "failures": [], "structure_from_the_learned_potential": {"cubic_cell_side_angstrom": 14.096, "positions_angstrom": {"Ge": [[13.572, 10.423, 4.694], [5.591, 1.325, 8.97], [4.92, 11.145, 0.221], [7.773, 0.101, 7.236], [10.478, 2.502, 6.246], [6.872, 3.177, 11.924], [5.192, 13.477, 4.71], [8.359, 8.183, 8.87], [2.716, 2.814, 7.356], [13.98, 3.292, 6.147], [9.053, 6.445, 12.381], [1.056, 7.262, 10.96], [7.943, 13.911, 13.086], [1.394, 12.702, 2.332], [1.608, 2.277, 0.841], [6.71, 10.865, 6.421], [12.895, 10.7, 1.219], [7.758, 11.537, 1.517], [12.345, 12.703, 7.009], [5.643, 0.564, 13.933], [7.401, 7.105, 5.757], [12.981, 2.854, 3.872], [1.475, 8.646, 2.536], [6.301, 5.59, 2.334], [2.814, 5.273, 2.807], [9.512, 4.693, 3.619], [3.471, 8.827, 9.523], [11.665, 12.657, 12.387], [8.844, 7.989, 1.88], [12.403, 4.412, 11.198], [6.072, 8.06, 11.2], [1.362, 4.536, 13.794], [11.884, 11.953, 9.407], [13.173, 1.671, 12.62], [1.022, 9.432, 7.592], [1.703, 9.04, 0.142], [3.363, 1.622, 2.528], [11.645, 8.922, 7.57]], "Se": [[4.373, 5.02, 1.033], [2.984, 3.339, 4.151], [11.965, 4.049, 7.223], [10.349, 7.071, 0.205], [0.688, 5.506, 1.859], [0.765, 11.198, 14.004], [6.889, 5.487, 12.718], [12.847, 12.316, 2.96], [8.778, 2.135, 12.783], [13.084, 8.603, 2.399], [13.82, 1.491, 2.117], [0.707, 1.302, 6.992], [9.969, 12.594, 10.762], [5.985, 1.582, 6.586], [8.567, 3.719, 5.552], [1.434, 4.933, 6.68], [9.798, 1.073, 8.005], [2.153, 10.66, 3.607], [12.633, 2.194, 10.373], [8.715, 13.651, 1.387], [6.591, 7.764, 1.369], [2.979, 7.383, 3.883], [7.098, 10.786, 13.432], [13.559, 12.742, 10.97], [3.167, 8.534, 7.19], [9.437, 7.09, 4.031], [9.395, 10.187, 2.588], [3.354, 6.7, 10.69], [5.792, 5.56, 4.614], [5.573, 11.3, 2.52], [6.577, 3.389, 9.563], [5.145, 10.238, 10.186], [1.26, 0.83, 13.023], [10.102, 4.95, 10.865], [11.221, 10.67, 13.636], [2.723, 14.077, 4.191], [0.13, 7.63, 13.076], [3.935, 9.083, 13.534], [6.444, 6.883, 8.929], [0.619, 11.695, 6.946], [1.168, 9.574, 10.056], [4.616, 11.932, 6.594], [2.538, 2.964, 9.818], [6.272, 9.116, 4.943], [13.817, 5.732, 9.768], [5.671, 1.301, 2.136], [11.16, 10.688, 6.041], [11.33, 1.228, 4.459], [10.129, 7.107, 7.675], [11.964, 9.56, 9.795], [11.589, 0.399, 13.859], [11.803, 4.772, 3.034], [3.38, 0.801, 9.65], [6.893, 13.47, 9.332], [13.61, 7.855, 6.708], [4.766, 2.388, 12.667], [8.227, 10.475, 8.272], [8.148, 4.192, 1.755], [12.915, 3.966, 13.531], [3.812, 13.064, 13.557], [8.735, 8.6, 11.251], [8.139, 12.621, 5.494]]}}, "structure_relaxed_by_dft": {"cubic_cell_side_angstrom": 14.116, "positions_angstrom": {"Ge": [[13.47, 10.338, 4.639], [5.525, 1.334, 9.018], [4.913, 11.184, 0.218], [7.784, 0.176, 7.296], [10.473, 2.554, 6.326], [6.859, 3.189, 11.924], [5.325, 13.53, 4.716], [8.38, 8.245, 8.92], [2.69, 2.788, 7.436], [13.98, 3.341, 6.2], [9.057, 6.448, 12.431], [1.128, 7.252, 10.937], [8.001, 13.914, 13.092], [1.371, 12.657, 2.404], [1.599, 2.258, 0.902], [6.829, 10.93, 6.432], [12.882, 10.711, 1.237], [7.767, 11.581, 1.522], [12.222, 12.637, 6.952], [5.702, 0.555, 13.945], [7.418, 7.105, 5.767], [13.004, 2.846, 3.953], [1.464, 8.598, 2.532], [6.319, 5.611, 2.306], [2.854, 5.266, 2.759], [9.531, 4.687, 3.622], [3.507, 8.918, 9.417], [11.654, 12.677, 12.414], [8.863, 8.014, 1.899], [12.433, 4.412, 11.246], [6.052, 8.091, 11.227], [1.361, 4.501, 13.787], [11.828, 11.968, 9.399], [13.167, 1.646, 12.676], [0.974, 9.422, 7.521], [1.706, 9.071, 0.156], [3.424, 1.626, 2.518], [11.651, 8.871, 7.563]], "Se": [[4.417, 5.017, 0.978], [2.984, 3.356, 4.137], [11.962, 4.127, 7.268], [10.367, 7.095, 0.219], [0.729, 5.579, 1.81], [0.77, 11.253, 14.103], [6.884, 5.501, 12.732], [12.8, 12.294, 3.03], [8.769, 2.15, 12.763], [13.059, 8.568, 2.331], [13.889, 1.434, 2.253], [0.65, 1.314, 7.0], [9.936, 12.579, 10.802], [5.937, 1.596, 6.628], [8.555, 3.71, 5.544], [1.458, 4.958, 6.699], [9.749, 1.23, 8.136], [2.109, 10.614, 3.652], [12.579, 2.178, 10.431], [8.743, 13.687, 1.421], [6.602, 7.803, 1.38], [3.073, 7.376, 3.822], [7.105, 10.817, 13.458], [13.518, 12.803, 10.938], [3.172, 8.684, 7.075], [9.484, 7.088, 4.038], [9.396, 10.215, 2.6], [3.409, 6.736, 10.498], [5.775, 5.605, 4.586], [5.577, 11.38, 2.521], [6.489, 3.434, 9.579], [5.185, 10.295, 10.128], [1.217, 0.799, 13.103], [10.147, 5.004, 10.89], [11.239, 10.666, 13.637], [2.871, 14.055, 4.179], [0.2, 7.617, 13.059], [3.925, 9.127, 13.525], [6.48, 6.917, 8.933], [0.516, 11.674, 6.86], [1.185, 9.575, 9.981], [4.72, 11.983, 6.574], [2.415, 2.924, 9.905], [6.351, 9.163, 4.984], [14.067, 5.515, 9.844], [5.731, 1.372, 2.113], [11.105, 10.58, 5.976], [11.366, 1.216, 4.6], [10.103, 7.09, 7.738], [11.972, 9.573, 9.773], [11.612, 0.353, 13.946], [11.802, 4.697, 2.993], [3.314, 0.772, 9.653], [6.883, 13.53, 9.383], [13.604, 7.769, 6.715], [4.773, 2.342, 12.636], [8.344, 10.529, 8.277], [8.187, 4.239, 1.723], [12.93, 3.952, 13.584], [3.842, 13.105, 13.529], [8.709, 8.625, 11.314], [8.313, 12.704, 5.587]]}}, "run_times": ["melt and quench on a learned NEP in LAMMPS, and an anneal on PET-MAD-S 1.6, 6 runs (100 atoms): 821 to 847 s each on 4 vCPUs (AMD EPYC).", "r²SCAN+rVV10 relaxation in VASP, 6 runs (100 atoms): 348 to 2,432 s each on 16 vCPUs (AMD EPYC, Intel Xeon).", "r²SCAN response to a field in VASP, 4 runs (100 atoms): 1,150 to 2,732 s each on 16 vCPUs (AMD EPYC, Intel Xeon).", "r²SCAN+rVV10 force constants in VASP, 4 runs (100 atoms): 336 to 607 s each on 16 vCPUs (AMD EPYC).", "r²SCAN+rVV10 elastic constants in VASP, 6 runs (100 atoms): 732 to 1,414 s each on 16 vCPUs (AMD EPYC, Intel Xeon).", "HSE06 levels in VASP, 4 runs (100 atoms): 154 to 227 s each on 16 vCPUs (AMD EPYC, Intel Xeon).", "r²SCAN optical spectrum in VASP, 4 runs (100 atoms): 423 to 670 s each on 16 vCPUs (AMD EPYC, Intel Xeon)."]}